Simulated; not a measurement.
{"formula": "AgHP2O6", "space_group": "C2/c", "property": "refractive index and optical absorption", "method": {"name": "r²SCAN+rVV10 by independent particles, moved to HSE06's gap, without excitons, local fields, phonons or spin–orbit coupling", "program": "dft", "known_error": "In our tests on 54 crystals with direct gaps over 1.2 eV, it missed the refractive index measured below the gap by 3% on average, while Abbe numbers were about a quarter too high, and absorption near the edge was often only half the measured."}, "notes": ["The remaining notes are on the crystal's structure and ground state.", "r²SCAN+rVV10 puts Cu's and Ag's filled d levels too high, so such a compound's gap is typically 0.8 to 1.5 eV too narrow, and can close."], "caution": "The crystal's structure or ground state is in some doubt; see the notes after the results.", "structure": {"cell": {"a": 11.182, "b": 9.593, "c": 4.623, "beta": 110.19}, "sites": [["Ag", "4e", 0, 0.0909, 0.25], ["H", "4e", 0, 0.6993, 0.25], ["P", "8f", 0.176, 0.4071, 0.6466], ["O", "8f", 0.0822, 0.2938, 0.6412], ["O", "8f", 0.1382, 0.4566, 0.2966], ["O", "8f", 0.1871, 0.125, 0.2114]], "relaxed_in": "r²SCAN+rVV10", "starting_structure": "a calculated one from the Alexandria database"}, "values": {"refractive_index_at_long_wavelengths": 1.69, "electronic_permittivity": 2.86, "refractive_index_at_589_nm": 1.71, "refractive_index_at_589_nm_by_polarisation": {"nearly perpendicular to the ab plane": 1.69, "along b": 1.69, "at 7° from a": 1.74}, "birefringence_at_long_wavelengths": 0.05, "birefringence_at_589_nm": 0.049, "abbe_number": 49, "onset_of_direct_absorption_at_1_per_μm_eV": 4.43, "onset_above_band_gap_eV": 0.39, "onset_of_direct_absorption_at_10_per_μm_eV": 5.41, "direct_absorption_at_589_nm_per_μm": 0, "efficiency_of_an_ideal_solar_cell_0.5_μm_thick_by_direct_absorption_percent": 0.0}, "ground_state": {"method": "r²SCAN+rVV10", "program": "dft", "energy_above_hull_meV_per_atom": 21, "magnetic_order": "none"}, "notes_on_the_results": {"notes": ["Every transition is moved up by 1.34 eV, which makes the least direct gap 4.33 eV, as in HSE06. The band gap in HSE06 is 4.04 eV, and without phonons nothing is absorbed between the two.", "The transition across r²SCAN+rVV10's least direct gap, at Γ, is weak: its Kane energy 2|p|²/m is 0.06 eV, as a mean over polarisations. No transition at that point up to 3.0 eV higher has a mean Kane energy of 1 eV.", "Some polarisation reaches 1 per μm at 4.36 eV, and at 5.27 eV all of them do, a spread of 0.91 eV. The first polarisation lies along b and the last at 10° from a, 90° apart.", "Up to 11 eV, the mean ε₂, smoothed by 0.1 eV, has peaks of 0.37 at 4.7 eV and 0.66 at 5.5 eV.", "The onsets share the error of HSE06's gap. In our tests on crystals other than halides to which it gave 4 to 6 eV, HSE06 missed 14 measured band gaps by 0.4 eV on average, nearly always too narrow, and 28 edges of absorption by as much, either way.", "The remaining notes are on the crystal's structure and ground state.", "The crystal's strongest bonds, judged by their lengths, formed layers before its relaxation, and now form a three-dimensional network."]}, "run_times": {"this_property": ["HSE06 single point with band energies (20 atoms, 36 k-points, bands at 4 k-points): 18 s on 16 vCPUs (Intel Xeon).", "r²SCAN+rVV10 single point with independent-particle optics (20 atoms, 81 k-points, 120 bands, k·p interpolation between the k-points): 21 s on 16 vCPUs (Intel Xeon).", "r²SCAN+rVV10 single point with independent-particle optics (20 atoms, 81 k-points, 1 k-point for the optics, 30 empty bands): 14 s on 16 vCPUs (Intel Xeon).", "Together these used 14 vCPU-minutes."]}}